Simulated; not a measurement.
{"formula": "CuCoP2O7", "space_group": "P1", "property": "magnetic ordering temperature, exchange couplings and magnons", "method": {"name": "r²SCAN+U (U = 2.3 eV on Co) fit to collinear orders' energies, with a classical Monte Carlo", "program": "The DFT code and UppASD 6.0.2", "known_error": "On oxides and fluorides with a U it was mostly too low, and came within a quarter of the measured ordering temperature for 7 of 9 in our first test but only 1 of 11 in a second, where it gave 0.1 to 2 times the measured one, and it was far too high for a ferromagnetic iodide."}, "notes": ["The couplings are from the energies of collinear orders, with the relaxed crystal held. 24 runs were made, in cells of up to 44 atoms. The k-meshes have 24 to 48 points.", "The Curie–Weiss temperature is much rougher than an ordering temperature, and can have the wrong sign where couplings compete.", "With a U the couplings and magnons may still be too strong. Classical spins order too low, which can hide that in the temperature.", "The remaining notes are on the crystal's structure and ground state.", "r²SCAN binds monovalent Cu in oxides too weakly against divalent Cu and the metal, by about 0.1 eV for each Cu atom in our test against measurement. So it makes Cu₂O unstable against CuO and Cu, though the real one is stable.", "r²SCAN+U can choose the wrong magnetic order, or give one to a crystal that really has none.", "With a U, an order of the d orbitals can distort a crystal far more than it really does."], "caution": "Some of these results are doubtful; see the notes after them.", "values": {"neel_temperature_K": null}, "structure": {"cell": {"a": 4.557, "b": 5.224, "c": 5.421, "alpha": 101.21, "beta": 100.98, "gamma": 101.15}, "sites": [["Cu", "1a", 0, 0, 0], ["Co", "1a", 0.9878, 0.6484, 0.4092], ["P", "1a", 0.4226, 0.5138, 0.895], ["P", "1a", 0.6028, 0.1022, 0.4764], ["O", "1a", 0.2383, 0.6747, 0.7544], ["O", "1a", 0.2436, 0.3532, 0.0451], ["O", "1a", 0.2897, 0.9331, 0.3097], ["O", "1a", 0.5308, 0.3134, 0.6923], ["O", "1a", 0.7271, 0.6966, 0.0687], ["O", "1a", 0.7855, 0.9341, 0.6195], ["O", "1a", 0.7885, 0.2551, 0.3254]], "relaxed_in": "r²SCAN+U (U = 2.3 eV on Co)", "starting_structure": "a calculated one from the Materials Project"}, "ground_state": {"method": "r²SCAN+U", "program": "dft", "energy_above_hull_meV_per_atom": 25, "magnetic_order": "antiferromagnetic"}, "notes_on_the_results": {"notes": ["This fit gave KCuF₃ five times its measured temperature, so with spins on Cu none of the figures below is given as a value.", "They are fitted to E = −Σ J e·e over pairs of unit vectors, so a positive J favours parallel spins. There are 16 couplings, out to 6.2 Å, which take in those of longer bonds. Of the couplings, 8 are too small to tell from none, and taken as none. The fit misses the energies by 0.69 meV per spin, where those energies span 15 meV per spin. So large a misfit could hide weak couplings that matter, so the results are rough. The spins are Cu 1.0 and Co 3.0 μB, by the orders' net moments.", "The chief couplings in meV, each with the first atom's number of such neighbours and how their spins lie: Cu–Co −2.43 (1 at 3.14 Å, opposed), −1.25 (1 at 3.35 Å, opposed), −0.85 (1 at 3.69 Å, opposed), +1.63 (1 at 4.87 Å, parallel), −1.41 (1 at 4.90 Å, parallel), −4.46 (1 at 5.09 Å, opposed); Cu–Cu −2.80 (2 at 6.23 Å, opposed); Co–Co −1.71 (2 at 6.23 Å, opposed).", "All of one atom's couplings add up to: Cu +14.8, Co +12.6 meV. In such a sum each counts as positive where it favours this order. In the model, parallel spins lie 13 meV per spin above this order, with the structure held.", "In the model this order is stable against every small turn, so no spiral, canting or other order lies lower.", "In a classical Monte Carlo (UppASD) it orders at 32 K, against 53 K in mean field. The Curie–Weiss temperature is −34 K.", "Magnons, by UppASD's linear spin-wave theory without anisotropy: their band is 30 meV wide, and long waves travel at 6.2 km/s in the fastest direction and 1.6 in the slowest.", "With the same couplings, quantum spins that all had one S would have mean-field and Curie–Weiss temperatures (S + 1)/S times as large as these classical ones. But the model's moments differ in size, and if the real spins do too, no such factor holds.", "The remaining notes are on the crystal's structure and ground state.", "The crystal's relaxation began in space group C2 with 11 atoms in the primitive cell, and didn't keep that symmetry.", "The crystal lies 25 meV per atom above another structure of this formula, one built by analogy with a form of ZnCoP₂O₇, in space group P2_1/c.", "The crystal has moments on Cu, which has no U, and in our tests on such compounds the gap in r²SCAN+U was typically a third of HSE06's."]}, "run_times": {"this_property": ["r²SCAN+U single point, 24 runs (spin-polarised): from 16 s (22 atoms, 48 k-points) to 1.9 min (44 atoms, 24 k-points) on 16 vCPUs, summing to 23 min.", "UppASD, classical Heisenberg Monte Carlo temperature scan with the model's ground state and spin waves (4 spins and 16 couplings per cell, supercells of some thousands of spins): 25 s on 16 vCPUs (AMD EPYC).", "Together these used 6.2 vCPU-hours."]}}